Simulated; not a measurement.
{"film": "amorphous GeO₂", "guest": "Co", "charge": "0", "method": "Plane-wave PAW DFT in our DFT code, at Γ, in fixed periodic cells with one added atom of the guest. Many starts were proposed by a learned potential, and r²SCAN found every structure here, with a cutoff of 330 eV, coarse grids and a held total spin. Energies are single points at those structures, with a free spin and the program's search for lower electronic states, in r²SCAN, r²SCAN+rVV10 and PBEsol at 570 eV, and in HSE06 and DD-PBE0 at 510 eV. (The cutoffs are smooth, and the program's warnings quote their upper ends, 10% higher.) Another method may prefer another site, spin or path than r²SCAN's. DD-PBE0 is PBE0 with 1/ε∞ of exact exchange, here 0.4. A full shell with a wide gap was tested for a magnetic state only in r²SCAN. There is no spin–orbit coupling, and no thermal or zero-point term. A cell's highest filled and lowest empty Kohn–Sham levels are given where they lie at the guest, shifted for its images, which can put them outside the gap.", "cells": "The film is modelled by 6 periodic cells, with no surface, which were chosen from 11 for a low energy and a wide gap. First the learned potential PET-MAD-S 1.6 quenched them from the melt at a median rate of about 60 K/ps, with springs to keep hot anions from pairing. r²SCAN, in an earlier build of our DFT code, then aged each by keeping whichever of over 100 local disturbances lowered it, and r²SCAN+rVV10 relaxed it to zero stress. This record uses 2 of them.", "check_against_measurements": "This film and charge haven't been checked. In the method's main check, which it missed, singly charged ions' barriers in SiO₂ and As₂Se₃ were about a quarter too low. Six looser comparisons were from 56% too low to 31% too high, and four disputed or doubtful measurements were missed by factors of 2 to 9.", "known_errors": "Cells' barriers scatter by a median 21% of their mean. A missed chain leaves a barrier too high, and a missed site too low. Searched twice as hard from another seed, 11 barriers under 2.8 eV moved by a mean of 7% (37% at worst). Higher ones are usually too high: 11 moved by a mean of 12% (39% at worst), mostly downwards. The RPA, at r²SCAN's structures, differed from 113 full shells' barriers by a mean of 4%, and VASP's r²SCAN from 14 barriers by 1%. In cells four times as large, 9 barriers at charge +1 moved by a mean of 1.4%, and 3 other saddles weren't found again. Real films have rarer and deeper traps, and other defects, than a few small cells do.", "film_alone": {"atoms_in_a_cell": {"Ge": 36, "O": 72}, "density_g_per_cm3": 3.45, "r²SCAN_permittivity_at_Γ_as_a_median_of_three_cells": {"static": 5.12, "optical": 2.5}, "gap_at_Γ_eV": {"r²SCAN": 4.08, "r²SCAN+rVV10": 4.04, "PBEsol": 3.39, "HSE06": 5.33, "DD-PBE0": 7.73}}, "definitions": "A cell's barrier is the highest top on the lowest chain of hops found that takes the guest from its lowest site to a site at least 10 Å away, and counts from the lowest site. The search, in r²SCAN, pulled the guest from the low sites in many directions, ran elastic bands between some of them, converged the saddles that mattered, and relaxed to both sides of each. The other methods were run only at the first site and r²SCAN's one or two highest tops, so they can miss their own highest. It's that atom's own barrier, with no field and no other defect. The charge is the whole cell's, and the barrier has no correction for its images. The film's strain energy is that of its atoms as they stand, with the guest taken away, over the untouched film. Its lasting change compares the last site with the first, each emptied and relaxed. Two of the film's atoms count as bonded up to 0.33 Å over their covalent radii's sum, unless both are Si, Ge, B or P and they share two or more N, O or C neighbours. A bond is listed as broken or made only if their distance also changes by over 0.5 Å, and a metal's contacts with metals, Si or Ge aren't listed.", "this_charge's_mean_energy_over_the_stablest_at_mid-gap_eV": {"r²SCAN": 0.37, "HSE06": 0.98}, "mean_barrier_eV": {"r²SCAN": 2.77, "r²SCAN+rVV10": 2.73, "PBEsol": 2.23, "HSE06": 3.26, "DD-PBE0": 3.8}, "methods_spread_percent_of_r²SCAN's": 57, "methods_agree_on_the_cells'_order": false, "rates": {"about": "log₁₀ of the rate a second of such a move, from each method's mean barrier, with an assumed prefactor of 10¹³ a second, no field, and the film and the charge unchanged. An error of 0.2 eV is 1.5 powers of ten at 400 °C.", "100 °C": {"r²SCAN": -24.4, "r²SCAN+rVV10": -23.9, "PBEsol": -17.1, "HSE06": -31.0, "DD-PBE0": -38.3, "r²SCAN's_slowest_and_fastest_cells": [-24.6, -24.2]}, "400 °C": {"r²SCAN": -7.7, "r²SCAN+rVV10": -7.4, "PBEsol": -3.7, "HSE06": -11.4, "DD-PBE0": -15.5, "r²SCAN's_slowest_and_fastest_cells": [-7.9, -7.6]}}, "by_cell": {"cell 1": {"search": "12 paths that a learned potential proposed, 234 pulls (20 of them drawing together atoms of the film that had lost a bond) and 12 bands met 211 sites and 45 converged saddles, in 14,236 force calls, of which the last 4,468 gained little or nothing.", "barrier_eV": {"r²SCAN": 2.79, "r²SCAN+rVV10": 2.78, "PBEsol": 2.23, "HSE06": 3.29, "DD-PBE0": 3.68}, "r²SCAN": {"lowest_site": {"film's_bonds_changed": {"broken": {"Ge–O": 1}}, "neighbours_Å": "O 1.83, O 2.04, O 2.05, O 2.15", "guest's_Bader_charge_e": 1.38, "cell's_moment_μB": 3.0, "guest's_Hirshfeld_moment_μB": 2.67, "highest_filled_level": {"over_the_film's_valence_edge_eV": 2.24, "share_on_the_guest": 0.78}, "film's_strain_energy_eV": 5.43, "atoms_within_3.6_Å_of_the_guest_xyz": "O 0.47 1.62 -0.70; O -1.70 0.45 1.03; O -0.63 -1.82 0.68; O 1.85 -0.55 0.93; O 1.17 -1.06 -2.42; Ge -1.69 -1.10 2.20; O -0.12 -0.59 2.99; Ge 0.26 2.15 -2.30; Ge 1.43 -1.21 2.58; Ge -0.89 -3.32 -0.17; O -1.26 1.49 -2.90; Ge -3.06 1.53 0.78; Ge 3.49 -0.02 0.53; O -0.94 -2.90 -1.88"}, "highest_top": {"distance_from_the_lowest_site_Å": 2.0, "film's_bonds_changed_since_then": {"made": {"Ge–O": 1}}, "neighbours_Å": "O 1.87, O 2.04, O 2.13, O 2.19, Ge 2.52", "guest's_Bader_charge_e": 1.12, "cell's_moment_μB": 3.0, "guest's_Hirshfeld_moment_μB": 2.39, "highest_filled_level": {"over_the_film's_valence_edge_eV": 2.43, "share_on_the_guest": 0.71}, "lowest_empty_level": {"over_the_film's_valence_edge_eV": 3.87, "share_on_the_guest": 0.47}, "film's_strain_energy_eV": 5.78, "atoms_within_3.6_Å_of_the_guest_xyz": "O 1.87 0.07 -0.04; O -1.51 1.36 0.11; O -0.15 0.31 2.10; O 0.34 0.43 -2.12; Ge 0.29 -1.60 1.92; Ge 2.04 0.85 -1.55; Ge -1.76 0.94 1.90; O -2.94 -0.29 1.39; O 1.35 -2.97 1.22; Ge -2.99 1.63 -0.81"}, "hops": [{"top_eV": 2.79, "neighbours_at_the_top_Å": "O 1.87, O 2.04, O 2.13, O 2.19, Ge 2.52", "next_site_eV": 1.21, "neighbours_there_Å": "O 1.86, O 2.01, O 2.18, Ge 2.43", "guest_moves_Å": 2.0, "film's_largest_move_Å": 1.5}, {"top_eV": 1.97, "neighbours_at_the_top_Å": "O 1.88, O 2.02, O 2.06, O 2.06", "next_site_eV": 1.27, "neighbours_there_Å": "O 1.91, O 2.02, O 2.04, O 2.07, O 2.11", "guest_moves_Å": 2.6, "film's_largest_move_Å": 1.7, "lesser_sites_passed": 3}, {"top_eV": 1.66, "neighbours_at_the_top_Å": "O 1.98, O 1.98, O 2.00, O 2.14, O 2.23", "next_site_eV": 0.69, "neighbours_there_Å": "O 1.94, O 1.96, O 1.97, O 2.08", "guest_moves_Å": 1.0, "film's_largest_move_Å": 1.4}, {"top_eV": 2.48, "neighbours_at_the_top_Å": "O 1.83, O 1.98, O 2.18", "next_site_eV": 2.04, "neighbours_there_Å": "O 1.86, O 2.04, O 2.04, O 2.05", "guest_moves_Å": 5.6, "film's_largest_move_Å": 2.8, "lesser_sites_passed": 6}, {"top_eV": 2.5, "neighbours_at_the_top_Å": "O 2.01, O 2.05, O 2.06, O 2.12", "next_site_eV": 1.87, "neighbours_there_Å": "O 1.94, O 1.96, O 1.98, O 2.02", "guest_moves_Å": 0.4, "film's_largest_move_Å": 2.7}, {"top_eV": 2.74, "neighbours_at_the_top_Å": "O 2.03, O 2.05, O 2.25, O 2.33", "next_site_eV": 2.44, "neighbours_there_Å": "O 2.00, O 2.02, O 2.02, O 2.13", "guest_moves_Å": 3.2, "film's_largest_move_Å": 0.8, "lesser_sites_passed": 2}], "film's_bonds_changed_at_the_end": {"broken": {"Ge–O": 2}, "made": {"Ge–O": 3}}, "lasting_change_in_the_film_eV": 0.0}}, "cell 2": {"search": "15 paths that a learned potential proposed, 360 pulls (59 of them drawing together atoms of the film that had lost a bond) and 17 bands met 262 sites and 58 converged saddles, in 18,796 force calls, of which the last 4,071 gained little or nothing.", "barrier_eV": {"r²SCAN": 2.76, "r²SCAN+rVV10": 2.68, "PBEsol": 2.23, "HSE06": 3.22, "DD-PBE0": 3.92}, "r²SCAN": {"lowest_site": {"film's_bonds_changed": {"broken": {"Ge–O": 1}}, "neighbours_Å": "O 1.87, O 2.00, O 2.06, O 2.14, O 2.32", "guest's_Bader_charge_e": 1.38, "cell's_moment_μB": 3.0, "guest's_Hirshfeld_moment_μB": 2.63, "highest_filled_level": {"over_the_film's_valence_edge_eV": 2.53, "share_on_the_guest": 0.8}, "film's_strain_energy_eV": 5.65, "atoms_within_3.6_Å_of_the_guest_xyz": "O 0.10 -1.82 -0.41; O 1.70 1.00 -0.34; O -0.66 1.95 -0.10; O 0.43 -0.16 2.09; O -2.02 -0.44 1.06; O 0.13 0.92 -2.42; Ge 0.73 2.38 -1.39; Ge -1.11 -1.01 2.45; Ge -0.78 -3.05 0.41; Ge -2.06 2.51 0.77; Ge 3.30 0.33 -0.44; Ge -3.15 -1.45 0.11; O -3.11 -0.62 -1.41; O -0.88 -2.71 2.17"}, "highest_top": {"distance_from_the_lowest_site_Å": 4.3, "film's_bonds_changed_since_then": {"made": {"Ge–O": 1}}, "neighbours_Å": "O 2.02, O 2.24, O 2.36, Ge 2.50", "guest's_Bader_charge_e": 0.8, "cell's_moment_μB": 3.0, "guest's_Hirshfeld_moment_μB": 2.21, "film's_strain_energy_eV": 0.76, "atoms_within_3.6_Å_of_the_guest_xyz": "O -0.62 -0.12 1.92; O 1.29 1.81 0.21; O -0.82 -2.15 -0.54; Ge 0.88 -1.29 1.96; O 1.65 -2.29 0.70; Ge 0.47 2.88 -0.96; O 0.15 1.95 -2.44; O 2.87 0.60 -1.48; Ge 0.57 -3.26 -0.28; O 2.12 -0.20 2.55; Ge 3.09 1.67 -0.12"}, "hops": [{"top_eV": 2.07, "top_is": "the highest point of a pull or a band, as no saddle converged", "neighbours_at_the_top_Å": "O 1.84, O 2.07, O 2.17, Ge 2.40", "next_site_eV": 0.59, "neighbours_there_Å": "O 1.82, O 1.94, O 2.04, O 2.06", "guest_moves_Å": 2.3, "film's_largest_move_Å": 2.6, "lesser_sites_passed": 6}, {"top_eV": 1.55, "top_is": "the highest point of a pull or a band, as no saddle converged", "neighbours_at_the_top_Å": "O 1.85, O 1.97, O 2.04, O 2.07, O 2.46", "next_site_eV": 0.8, "neighbours_there_Å": "O 1.84, O 1.99, O 2.09, O 2.15, Ge 2.53", "guest_moves_Å": 0.2, "film's_largest_move_Å": 1.6}, {"top_eV": 1.91, "neighbours_at_the_top_Å": "O 1.95, O 1.97, O 2.04, O 2.15", "next_site_eV": 1.06, "neighbours_there_Å": "O 1.86, O 2.13, O 2.17, O 2.30, Ge 2.40", "guest_moves_Å": 0.7, "film's_largest_move_Å": 1.5, "lesser_sites_passed": 1}, {"top_eV": 2.76, "neighbours_at_the_top_Å": "O 2.02, O 2.24, O 2.36, Ge 2.50", "next_site_eV": 1.12, "neighbours_there_Å": "O 1.81, O 1.99, Ge 2.35", "guest_moves_Å": 3.1, "film's_largest_move_Å": 1.5}, {"top_eV": 2.67, "neighbours_at_the_top_Å": "O 2.15, O 2.25, O 2.33, O 2.38", "next_site_eV": 1.83, "neighbours_there_Å": "O 2.03, O 2.12, O 2.14, O 2.32", "guest_moves_Å": 3.9, "film's_largest_move_Å": 1.1}, {"top_eV": 2.6, "neighbours_at_the_top_Å": "O 1.93, O 2.05, O 2.19, Ge 2.35, O 2.41", "next_site_eV": 2.31, "neighbours_there_Å": "O 2.00, O 2.02, O 2.30", "guest_moves_Å": 4.2, "film's_largest_move_Å": 0.4, "lesser_sites_passed": 1}], "film's_bonds_changed_at_the_end": {"made": {"Ge–O": 1}}, "lasting_change_in_the_film_eV": 0.0}}}, "doubts": ["Some of these results are doubtful; see the notes after them."], "notes_on_the_results": {"doubts": ["At the highest top in cell 2, in r²SCAN, r²SCAN+rVV10, PBEsol and HSE06, an electron lies in the film, away from the guest.", "At the highest top in cell 2, the program questions the state or energy in HSE06 (gap_may_close)."]}, "run_times": ["further relaxations at one charge, in r²SCAN at the searches' cutoff, in our DFT code, 2 runs (109 atoms): 171 to 216 s each on one H100.", "a stretch of the search for hops, in r²SCAN at the searches' cutoff, in our DFT code, 5 runs (109 atoms): 1,311 to 4,219 s each on one H100.", "searches for saddles and their ends with a learned potential, and not DFT, 4 runs (109 atoms): 301 to 519 s each on one shared H100.", "saddles from proposed paths, in r²SCAN at the searches' cutoff, in our DFT code, 2 runs (109 atoms): 821 to 1,043 s each on one H100.", "bands that could complete a lower chain, in r²SCAN at the searches' cutoff, in our DFT code (109 atoms): 244 s on one H100.", "single points in r²SCAN, with the search for lower states, in our DFT code, 6 runs (108 to 109 atoms): 453 to 1,591 s each on 8 vCPUs (AMD EPYC 9755).", "single points in r²SCAN, then r²SCAN+rVV10, then PBEsol, with the search for lower states, in our DFT code, 6 runs (109 atoms): 377 to 690 s each on 8 vCPUs (AMD EPYC 9755).", "single points in HSE06, then DD-PBE0, with the search for lower states, in our DFT code, 6 runs (109 atoms): 45 to 75 s each on one H100.", "relaxations of the film with the guest taken out, in r²SCAN at the searches' cutoff, in our DFT code, 2 runs (108 atoms): 246 to 510 s each on 4 vCPUs (AMD EPYC 9755)."]}